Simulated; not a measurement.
{"formula": "Ca5Mg", "space_group": "C2/m", "property": "electric field gradients and quadrupole couplings", "method": {"name": "r²SCAN", "program": "dft", "known_error": "In our tests on 74 crystals, 83 quadrupole couplings of various elements lay typically 10% from the measured ones, and within 25% four times in five, though small ones can be far off."}, "notes": ["The gradients are for atoms at rest. Vzz is the tensor's principal value of largest size. A coupling is the size of eQVzz/h, for the isotope's tabulated quadrupole moment Q (Stone, IAEA, INDC(NDS)-0833, 2021). A site's number counts its element's sites in the structure's order."], "caution": "Some of these results are doubtful; see the notes after them.", "structure": {"cell": {"a": 13.473, "b": 4.082, "c": 9.181, "beta": 110.44}, "sites": [["Ca", "2a", 0, 0, 0], ["Ca", "4i", 0.3318, 0, 0.1954], ["Ca", "4i", 0.3549, 0, 0.6451], ["Mg", "2c", 0, 0, 0.5]], "relaxed_in": "r²SCAN", "starting_structure": "a calculated one from the Alexandria database"}, "values": {"sites": {"Ca1": {"Vzz_1e21_V_per_m2": 0.43, "asymmetry": 0.98, "isotope": "43Ca", "quadrupole_coupling_size_MHz": 0.422, "highest_NQR_line_MHz": 0.081}, "Ca2": {"Vzz_1e21_V_per_m2": -0.67, "asymmetry": 0.36, "isotope": "43Ca", "quadrupole_coupling_size_MHz": 0.659, "highest_NQR_line_MHz": 0.139}, "Ca3": {"Vzz_1e21_V_per_m2": 0.88, "asymmetry": 0.05, "isotope": "43Ca", "quadrupole_coupling_size_MHz": 0.863, "highest_NQR_line_MHz": 0.185}, "Mg": {"Vzz_1e21_V_per_m2": -0.31, "asymmetry": 0.14, "Vzz_axis": "at 82° to its shortest bond (to Ca)", "isotope": "25Mg", "quadrupole_coupling_size_MHz": 1.5, "highest_NQR_line_MHz": 0.448}}}, "ground_state": {"method": "r²SCAN", "program": "dft", "energy_above_hull_meV_per_atom": 29, "magnetic_order": "none"}, "notes_on_the_results": {"notes": ["At Ca1, Ca2 and Ca3, a coarser mesh of k-points may change the gradient by up to a quarter, or by 0.04 × 10²¹ V/m² where it is small.", "Where the asymmetry is near 1, Vzz's sign and axis say little.", "The remaining notes are on the crystal's structure and ground state.", "Learned potentials relaxed some other structures of this formula and put them higher, and DFT didn't calculate them, so one may still be lower."]}, "run_times": {"this_property": ["r²SCAN single point with electric field gradients, 2 runs (6 atoms): 10 s (875 k-points) and 14 s (1,800 k-points) on 16 vCPUs (AMD EPYC)."]}}